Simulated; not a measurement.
{"formula": "C34H30O8", "space_group": "P-1", "property": "spin–orbit splittings at the band edges", "method": {"name": "r²SCAN with spin–orbit coupling", "program": "dft", "known_error": "In our tests on 11 semiconductors with no atom heavier than tellurium, r²SCAN's split-off energies were typically 5% under the measured ones (in Carrier and Wei, arXiv:cond-mat/0403409), while its gaps are usually too narrow, and its spin splittings have had only one test against measurement (Sakano et al., arXiv:1205.3005)."}, "notes": ["The bands, and so the gap, were made self-consistent with spin–orbit coupling, with no atom moved.", "The crystal has an inversion, which with time reversal keeps every level twofold, so no band's spins are split.", "Coordinates of k are in the reciprocal axes of the conventional cell.", "The remaining notes are on the crystal's structure and ground state.", "In a crystal of molecules, the gap in r²SCAN+rVV10 was typically 35 to 45% narrower than by G₀W₀ in our tests."], "structure": {"cell": {"a": 8.979, "b": 9.502, "c": 9.79, "alpha": 69.82, "beta": 66.05, "gamma": 65.86}, "sites": [["C", "2i", 0.0088, 0.4289, 0.3466], ["C", "2i", 0.0185, 0.0372, 0.6481], ["C", "2i", 0.0953, 0.0456, 0.7551], ["C", "2i", 0.1387, 0.2518, -0.0045], ["C", "2i", 0.1429, 0.5571, 0.608], ["C", "2i", 0.1843, 0.4168, 0.2929], ["C", "2i", 0.2348, 0.5531, 0.2267], ["C", "2i", 0.3111, 0.2697, 0.3054], ["C", "2i", 0.3276, 0.1943, 0.9764], ["C", "2i", 0.3215, 0.5306, 0.5547], ["C", "2i", 0.3916, 0.6556, 0.4843], ["C", "2i", 0.3904, 0.9011, 0.7302], ["C", "2i", 0.4068, 0.5426, 0.1771], ["C", "2i", 0.4329, 0.3745, 0.5697], ["C", "2i", 0.4506, 0.6924, 0.1127], ["C", "2i", 0.4677, 0.6045, 0.8101], ["C", "2i", 0.4834, 0.2594, 0.253], ["H", "2i", 0.0006, 0.0581, 0.8673], ["H", "2i", 0.0317, 0.0624, 0.3055], ["H", "2i", 0.0863, 0.8544, 0.3684], ["H", "2i", 0.0643, 0.3197, 0.0851], ["H", "2i", 0.0947, 0.1503, 0.0268], ["H", "2i", 0.1139, 0.3263, 0.8888], ["H", "2i", 0.1149, 0.0235, 0.537], ["H", "2i", 0.1506, 0.1417, 0.7095], ["H", "2i", 0.1396, 0.6683, 0.2147], ["H", "2i", 0.2767, 0.1622, 0.3558], ["H", "2i", 0.3075, 0.7765, 0.4729], ["H", "2i", 0.3568, 0.1242, 0.0825], ["H", "2i", 0.3339, 0.6127, 0.8489], ["H", "2i", 0.4028, 0.1236, 0.8894], ["H", "2i", 0.3809, 0.2771, 0.6222], ["O", "2i", 0.2293, 0.8976, 0.7795], ["O", "2i", 0.3451, 0.8228, 0.0995], ["O", "2i", 0.3814, 0.3335, 0.927], ["O", "2i", 0.431, 0.0208, 0.6766]], "relaxed_in": "r²SCAN+rVV10", "starting_structure": "a measured one from the Crystallography Open Database"}, "values": {"r²SCAN_gap_without_the_coupling_eV": 2.32, "r²SCAN_gap_with_the_coupling_eV": 2.32, "valence_top_at": "zone-boundary point k = (0.5, 0.5, 0)", "conduction_bottom_at": "zone-boundary point k = (0.5, 0, 0)", "valence_spin_splitting_meV": 0, "valence_spin_splitting_coefficient_α_eV_Å": 0, "conduction_spin_splitting_meV": 0, "conduction_spin_splitting_coefficient_α_eV_Å": 0}, "ground_state": {"method": "r²SCAN+rVV10", "program": "dft", "energy_above_hull_meV_per_atom": 224, "magnetic_order": "none"}, "notes_on_the_results": {"notes": ["Without the coupling, neither edge is a threefold level that lies clear of the other bands, so no split-off energy is given."]}, "run_times": {"this_property": ["r²SCAN single point, 2 runs (72 atoms): 10 s (18 k-points) and 35 s (80 k-points) on 16 vCPUs (Intel Xeon).", "r²SCAN single point with band energies, 4 runs (72 atoms, 18 k-points): from 17 s (bands at 30 k-points) to 40 s (bands at 70 k-points) on 16 vCPUs, summing to 1.8 min.", "r²SCAN+SOC single point with band energies (72 atoms, 18 k-points, with a search for the band edges over many further k-points): 50 s on 16 vCPUs (Intel Xeon).", "Together these used 54 vCPU-minutes."]}}